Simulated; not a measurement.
{"material": "amorphous W₆₉Y₃₁", "nominal_atomic_percent": {"W": 69.0, "Y": 31.0}, "how_its_cells_were_made": "The learned potential PET-MAD-S 1.6 cooled 6 melts of about 100 atoms (starting temperature 2400 to 3000 K) at 19 to 23 K/ps, with its pressure corrected to DFT's, to 45% of their starting temperature, and then to 300 K in a few ps. VASP, in r²SCAN at one k-point, without spin, then relaxed each glass's atoms and volume at 0 K. So fast a quench leaves more disorder than a real glass has, and the composition may really crystallise or unmix.", "cell": "Number 1 of 6. One cell's values scatter about the glass's.", "atoms_in_the_cell": {"W": 67, "Y": 30}, "structure": {"method": "A learned potential's quench, relaxed in r²SCAN by VASP.", "cubic_cell_side_angstrom": 12.618, "positions_angstrom": {"W": [[9.61, 9.95, 1.58], [6.41, 10.07, 4.39], [8.58, 3.61, 11.48], [0.16, 1.23, 11.65], [3.05, 2.06, 5.04], [7.19, 1.56, 11.91], [8.9, 10.93, 3.97], [0.79, 3.69, 6.49], [9.96, 7.62, 9.93], [10.98, 11.9, 0.23], [5.38, 9.84, 12.14], [1.83, 0.05, 3.66], [7.6, 7.61, 8.17], [6.2, 4.5, 12.06], [8.71, 0.05, 1.64], [11.95, 7.91, 11.59], [3.78, 1.08, 2.12], [10.42, 5.39, 11.59], [8.71, 6.32, 5.65], [7.93, 6.4, 11.06], [7.67, 8.49, 0.19], [2.73, 2.41, 10.63], [8.22, 11.93, 9.29], [5.48, 7.18, 11.89], [8.19, 7.92, 3.06], [7.44, 9.46, 10.27], [0.38, 3.8, 11.37], [5.75, 6.22, 9.32], [4.53, 7.47, 7.31], [3.47, 11.85, 8.24], [2.66, 7.78, 9.09], [0.0, 5.2, 3.95], [0.65, 10.98, 11.67], [5.83, 12.55, 0.84], [3.19, 1.76, 7.8], [7.98, 11.31, 12.09], [2.35, 4.43, 4.49], [10.05, 7.46, 0.66], [6.34, 5.26, 6.82], [3.94, 8.86, 4.95], [9.43, 9.8, 8.36], [10.5, 0.54, 6.01], [1.72, 10.03, 4.63], [4.32, 6.09, 4.92], [10.49, 7.52, 7.28], [11.16, 5.23, 6.07], [6.42, 7.69, 5.37], [10.89, 2.91, 10.25], [4.9, 8.75, 9.68], [11.14, 2.71, 7.48], [4.67, 2.33, 12.41], [9.24, 1.08, 3.86], [8.93, 1.84, 8.88], [5.17, 3.6, 5.1], [0.78, 2.5, 8.97], [1.01, 12.53, 1.19], [3.02, 0.15, 12.35], [6.92, 10.4, 1.91], [9.57, 0.75, 11.29], [1.7, 0.1, 9.84], [2.69, 9.64, 7.2], [2.92, 10.37, 10.32], [8.68, 9.04, 5.86], [8.52, 11.75, 6.56], [7.49, 5.93, 1.2], [10.24, 9.9, 11.39], [6.87, 5.46, 3.83]], "Y": [[7.21, 2.87, 2.04], [12.5, 5.64, 9.02], [3.94, 11.91, 5.4], [11.25, 12.42, 9.07], [11.1, 7.87, 4.03], [1.68, 2.89, 1.37], [0.06, 9.48, 1.56], [6.14, 1.18, 7.11], [0.06, 9.35, 9.08], [11.54, 10.29, 6.07], [11.56, 11.98, 3.26], [1.23, 7.12, 6.23], [3.22, 5.21, 11.27], [5.36, 12.42, 10.33], [8.46, 3.21, 5.73], [9.05, 4.9, 8.57], [0.93, 0.25, 6.64], [12.13, 2.41, 4.28], [0.06, 5.8, 0.98], [5.94, 3.23, 9.43], [4.41, 4.63, 2.03], [6.36, 0.41, 3.85], [6.11, 10.28, 7.4], [2.49, 8.32, 12.18], [10.78, 2.45, 0.95], [3.61, 10.65, 2.13], [5.25, 7.82, 2.25], [3.31, 4.63, 7.66], [9.81, 5.02, 2.97], [2.06, 7.22, 3.06]]}}, "density": {"method": "The volume that VASP's r²SCAN gave after the learned potential's quench.", "known_error": "Against 31 measured amorphous metals it was 3% high on average, and its root-mean-square error in a change was 9%.", "g_per_cm3": 12.4}, "resistivity": {"method": "Calculated by the Kubo–Greenwood formula, in r²SCAN without spin, by our plane-wave PAW DFT code, at 500 eV on a shifted 3×3×3 mesh. The formula's delta function is broadened to a half-width of 0.1 eV at 1/e of its height. The conductivity is averaged over the axes. The structure is VASP's relaxed one, with no thermal motion, so the temperature enters only by the Fermi function. Spin–orbit coupling, localisation beyond the cell, and a real sample's impurities, voids and surfaces are left out.", "known_error": "It narrowly missed our bar on 93 measured amorphous metals with under 40% of Mn, Fe and Co. It was about 10% low on average, and the root-mean-square error of the logarithm was 26% (32% among films), against 53% for one constant. By a split made afterwards, the 71 that are based on transition metals give 21% against 28%, with 83% of clearly different pairs in the right order, where our bar is 85%. All ten that measure over 300 µΩ cm came out at 0.4 to 0.7 of that. Only one of the 93 held nitrogen, and none was a boride or phosphide of an early transition metal.", "cautions": ["Some of these results are doubtful; see the notes after them."], "at_300_k_microohm_cm": 179.0, "at_other_broadenings_microohm_cm": {"0.05 eV": 185.0, "0.2 eV": 171.0, "0.4 eV": 162.0}, "notes_on_the_results": {"cautions": ["In this cell, the program found no broadening at which the conductivity is level at 300 K.", "Among the checked alloys that were calculated at 100 to 200 µΩ cm, one constant did as well as this method (22%), so a small difference from another such alloy may not be real."]}}, "density_of_states": {"method": "Our sums over the same levels, in r²SCAN without spin, by our plane-wave PAW DFT code, each broadened by exp(−x²/s²) with s = 0.15 eV, and counting both spins.", "known_error": "It wasn't checked against measurements. A measured Sommerfeld coefficient is larger than the bare one, by the electrons' coupling to vibrations and spins.", "at_the_fermi_level_per_ev_and_atom": 0.84}, "run_times": ["r²SCAN ground state and Kubo–Greenwood sums in our DFT code (97 atoms): 275 s on 16 vCPUs (AMD EPYC)."]}